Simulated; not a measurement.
{"material": "amorphous Si₂₁Se₅₂Te₂₇", "nominal_atomic_percent": {"Se": 52.0, "Si": 21.0, "Te": 27.0}, "how_its_cells_were_made": "A learned potential (a NEP) cooled 6 melts of about 100 atoms (starting temperature 1200 K) at 0.7 K/ps, under 0.3 GPa, and another, PET-MAD, annealed them. VASP, in r²SCAN+rVV10 without spin, then relaxed each glass's atoms and volume at 0 K. The melts were cooled under a load, which was chosen to bring six trial glasses near their measured densities. So fast a quench leaves more disorder than a real glass has, and the composition may really crystallise or unmix.", "cell": "Number 6 of 6. One cell's values scatter about the glass's.", "atoms_in_the_cell": {"Se": 52, "Si": 21, "Te": 27}, "structure": {"method": "A learned potential's quench, last relaxed in r²SCAN+rVV10 by our DFT code.", "cubic_cell_side_angstrom": 14.883, "positions_angstrom": {"Se": [[7.85, 2.69, 4.05], [14.06, 11.51, 2.15], [3.66, 8.69, 5.21], [0.5, 12.17, 5.7], [4.08, 0.23, 1.14], [10.55, 4.29, 9.19], [14.6, 1.37, 11.98], [5.53, 3.66, 10.33], [5.69, 13.52, 10.52], [8.51, 1.19, 9.74], [10.93, 1.53, 2.9], [5.39, 3.5, 1.25], [5.7, 1.35, 12.98], [5.82, 8.01, 13.65], [10.59, 14.0, 12.16], [8.99, 4.1, 0.78], [13.89, 10.32, 8.61], [3.14, 9.54, 1.45], [3.72, 10.27, 11.0], [0.27, 8.5, 11.7], [1.51, 2.95, 1.59], [13.85, 6.48, 8.94], [12.91, 11.03, 13.35], [7.26, 9.8, 4.68], [10.48, 1.21, 6.63], [7.63, 3.62, 7.27], [4.06, 2.47, 4.32], [14.41, 8.48, 5.67], [5.29, 1.04, 7.65], [11.81, 10.99, 5.35], [9.12, 9.4, 8.07], [0.5, 12.98, 10.9], [3.04, 13.03, 8.24], [2.84, 1.23, 10.47], [12.09, 14.3, 0.46], [12.5, 7.12, 1.76], [12.03, 13.29, 4.84], [14.52, 0.52, 8.28], [7.93, 0.57, 0.8], [2.06, 8.11, 8.57], [1.94, 5.04, 10.81], [7.67, 10.34, 11.26], [5.69, 10.66, 7.93], [8.97, 6.74, 12.02], [12.7, 4.73, 1.93], [10.45, 7.9, 5.25], [5.49, 6.9, 2.84], [6.39, 7.39, 9.85], [14.77, 14.86, 3.04], [10.9, 4.5, 5.37], [0.91, 13.82, 14.56], [6.84, 6.81, 6.41]], "Si": [[8.89, 2.19, 2.08], [4.19, 14.72, 9.25], [7.14, 9.46, 9.22], [14.47, 14.07, 12.69], [14.76, 8.31, 7.91], [10.04, 2.51, 4.79], [4.54, 11.81, 9.53], [3.44, 7.92, 3.05], [0.9, 6.92, 10.18], [12.39, 13.26, 13.33], [6.71, 2.31, 8.89], [3.63, 2.27, 2.08], [5.82, 8.04, 4.8], [0.79, 0.27, 10.24], [8.42, 8.44, 6.13], [14.09, 12.9, 3.97], [13.84, 10.59, 6.35], [7.17, 8.15, 11.91], [9.45, 2.59, 8.18], [5.84, 1.45, 0.34], [14.13, 13.62, 1.22]], "Te": [[6.93, 3.57, 12.43], [1.94, 5.64, 5.74], [10.34, 10.18, 1.87], [2.19, 1.33, 5.59], [3.9, 6.52, 11.99], [2.74, 6.35, 14.5], [8.7, 12.36, 1.77], [9.77, 6.12, 3.57], [14.07, 3.03, 8.58], [1.48, 6.37, 3.0], [5.59, 10.61, 1.58], [3.15, 11.76, 12.98], [5.54, 12.26, 14.15], [13.7, 6.67, 12.86], [8.58, 8.15, 1.24], [14.7, 7.54, 0.43], [10.98, 12.32, 10.26], [12.98, 3.88, 14.5], [6.07, 14.24, 4.11], [10.85, 10.22, 12.0], [12.06, 2.74, 10.56], [10.3, 3.23, 13.65], [8.55, 13.2, 4.44], [4.46, 12.09, 3.75], [10.39, 7.33, 14.12], [0.37, 3.45, 5.5], [1.77, 3.77, 14.06]]}}, "density": {"method": "The volume that VASP's r²SCAN+rVV10 gave after the learned potential's quench.", "known_error": "It was about 4% under the measured density in 32 chalcogenide glasses and films.", "g_per_cm3": 4.1}, "thermal_conductivity": {"method": "Calculated by the harmonic theory of Allen and Feldman, in r²SCAN+rVV10 without spin, by our plane-wave PAW DFT code. That relaxed the cell's atoms again at its volume, to 0.003 eV/Å, and found its force constants by perturbation theory, at 300 eV and Γ. They were interpolated to 4×4×4 wavevectors, with the long-ranged forces of the Born charges. A mode's diffusivity sums its couplings to the others by the heat flux, and we gave that sum's delta function a Gaussian's standard deviation of 0.4 meV, which is four spacings of the lower half of the modes. The modes have Bose–Einstein statistics, and the structure is frozen at every temperature. Anharmonicity, the long free paths of sound waves, any electrons' heat and a film's interfaces are left out.", "known_error": "It usually reads low, and it failed its check on changes. For about 35 chalcogenide glasses and films at room temperature, it gave a median of about 0.75 of the measured value, and 0.6 to 1.15 for eight in ten. Most bulk selenides read about 0.7, as did Ge₂Sb₂Te₅, the best-measured film, while one laboratory's films and two Te-rich glasses mostly read high. It followed the changes among bulk Ge–Ga–Se glasses, but among like tellurides it did worse than assuming none. Other temperatures are unchecked, and many such glasses soften or crystallise below 600 K.", "at_300_k_w_per_m_k": 0.121, "along_x_y_and_z_at_300_k_w_per_m_k": [0.117, 0.0972, 0.149], "by_temperature_w_per_m_k": {"100 K": 0.108, "150 K": 0.114, "200 K": 0.118, "250 K": 0.12, "300 K": 0.121, "400 K": 0.123, "500 K": 0.123, "600 K": 0.124}}, "dielectric_response": {"method": "Perturbation theory in r²SCAN+rVV10 by our DFT code, on one shifted k-point, with the ions' part from the harmonic modes at Γ. One soft mode can dominate that part in a cell.", "known_error": "These weren't checked against measurements, and defect levels in a quenched cell's gap can inflate them. In 99 chalcogenide cells the electronic constant was a median 6% above that of a method in VASP, and the static one 9%.", "electronic_dielectric_constant": 7.2, "static_dielectric_constant": 11.9, "mean_born_charges_e": {"Se": -1.24, "Si": 2.33, "Te": 0.57}}, "run_times": ["r²SCAN+rVV10 relaxation, perturbation theory with a field and Allen–Feldman sums in our DFT code (100 atoms): 1,023 s on 16 vCPUs (AMD EPYC)."]}